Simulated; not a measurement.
{"formula": "FeCo2Pd6", "space_group": "C2/m", "property": "magnetocrystalline anisotropy and orbital moments", "method": {"name": "r²SCAN with spin–orbit coupling, in the projected form, by second variation, summed by tetrahedra, without the spins' canting", "program": "dft", "known_error": "On 20 ferromagnetic metals in our tests, given their measured structures and orders, it had the measured easy direction for 16 and the anisotropy constant within a factor of two for 10, but another order can reverse its sign. r²SCAN has no unique form for spins that can tilt. On 60 random magnets with small cells, in the DFT code but with smearing, older PAW data and coarser k-meshes, the spin–orbit part in its multicollinear form, which we trust less, differed from the projected form's by a median of 21%, and had the other sign for 6."}, "notes": ["The anisotropy field is 2K/M, the magnetic hardness is √(K/μ₀M²), and the bound on the energy product is for a coercivity as large as that field.", "The anisotropy is for 0 K, and includes the dipolar energy. We haven't tested the orbital moments against measurements.", "An element's sites are numbered as they come in the structure.", "The remaining notes are on the crystal's structure and ground state.", "r²SCAN puts the magnetic metals Cr, Fe and Co too low in energy beside many of their compounds, so one that has been made can seem unstable, most of all where that element is among its competing phases.", "r²SCAN can give a metal moments that are too large, or that the real one lacks, and can choose the wrong order."], "structure": {"cell": {"a": 8.718, "b": 3.936, "c": 7.961, "beta": 113.2}, "sites": [["Fe", "2a", 0, 0, 0], ["Co", "4i", 0.3073, 0, 0.1047], ["Pd", "4i", 0.018, 0, 0.6866], ["Pd", "4i", 0.3285, 0, 0.4398], ["Pd", "4i", 0.3557, 0, 0.803]], "relaxed_in": "r²SCAN", "starting_structure": "a calculated one from the Alexandria database"}, "values": {"anisotropy_constant_MJ_per_m3": 0.67, "anisotropy_energy_meV_per_magnetic_atom": 0.18, "easy_axis": "b", "hard_axis": "[302]", "direction_is_clear_of_the_k_point_error": true, "anisotropy_field_T": 2.0, "magnetic_hardness_parameter": 1.09, "bound_on_the_energy_product_kJ_per_m3": 141, "spin_magnetisation_T": 0.84, "orbital_moments_μB": {"spins along b": {"Fe": 0.054, "Co": 0.073, "Pd1": 0.034, "Pd2": 0.03, "Pd3": 0.032}, "spins along [1 0 −4]": {"Fe": 0.051, "Co": 0.078, "Pd1": 0.032, "Pd2": 0.024, "Pd3": 0.034}}}, "ground_state": {"method": "r²SCAN", "program": "dft", "energy_above_hull_meV_per_atom": 40, "magnetic_order": "ferromagnetic"}, "notes_on_the_results": {"notes": ["Spin–orbit coupling is added to the collinear state by second variation. In r²SCAN the spin moments within atomic spheres are Fe 3.34, Co 2.20, Pd1 0.29, Pd2 0.22, Pd3 0.33 μB. The magnetic atoms are taken to be those of Fe and Co.", "The easiest direction is b. Spins along [1 0 −4] cost 0.176 meV per magnetic atom more, and along [302], the hardest, 0.258. The barrier between the first two is K = 0.67 MJ/m³, to within about 0.04 from the k-points and how they are summed.", "In meV per magnetic atom, the energy along [1 0 −4] less that along b is made of +0.133 from spin–orbit coupling in second variation with smearing, +0.013 from removing the smearing and +0.030 from the dipolar fields between the atoms (without a sample's shape). Half the change in each element's spin–orbit energy is Fe +0.020, Co −0.024, Pd +0.130. That splits what two elements cause together equally between them, and would add up to the first part if second order were exact.", "Orbital moments are means over a site's atoms, projected on orthogonalised (Löwdin) atomic orbitals, in second variation, and positive where parallel to the atom's spin.", "The dipolar part is summed over the spin density of the run without spin–orbit coupling. It leaves out each atom's field on itself, taking an atom to be all the points that lie nearest to it.", "In its projected form, r²SCAN sees the spin density only along the direction that is being tested, so a tilt of the spins away from that direction has no exchange field. Symmetry lets the spins cant when they lie along some of these directions. The projected form leaves out the energy of that canting, which can exceed the whole anisotropy, and reverse its sign.", "The finest k-mesh has 2,400 points. The directions' energies are summed on it by tetrahedra, which have no smearing but converge more slowly with the k-mesh. The density, the spin and orbital moments and the elements' shares have a Gaussian smearing of 0.1 eV. The PAW data and the cutoff, of 561 eV, are the defaults of the DFT code."]}, "run_times": {"this_property": ["r²SCAN single point (9 atoms, 300 k-points, spin-polarised): 34 s on 8 vCPUs (Intel Xeon).", "NumPy and SciPy, dipolar sum over the spin density: 3 s on 8 vCPUs (Intel Xeon).", "r²SCAN single point with force-theorem magnetic anisotropy, continued from the converged state (9 atoms, 300 k-points, 2,400-point k-mesh for the non-self-consistent bands, spin-polarised): 4.2 min on 8 vCPUs (Intel Xeon).", "Together these used 38 vCPU-minutes."]}}